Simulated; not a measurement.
{"formula": "CuMn4GaSe8", "space_group": "F-43m", "property": "magnetic ground state among collinear orders", "method": {"name": "r²SCAN", "program": "dft", "known_error": "On metals of V to Ni other than oxides and halides in our tests, it told rightly whether a magnet has a net moment or is an antiferromagnet in 82 of 96, made strong magnets' net moments 14% too large on average, and gave moments to 13 of 22 that have no magnetic order. Its competing phases and elements may have used any of our builds. Put on one zero, their energies agreed within 0.13 meV per atom in nine of ten, but about one magnetic run in fifty ended in another state."}, "notes": ["The moments are spins alone, and a site's is that within a sphere whose radius is about 0.4 of its atom's shortest bond.", "A label such as Se1 counts that element's sites, in the structure's order.", "The polarisation is averaged over about 0.1 eV.", "Moments that are too large can reverse the polarisation's sign, as they do in iron.", "In our tests r²SCAN made most magnetic metals' net moments too large, a few by over half. A weak moment can be several times too large, and even a large one may not be real.", "Without a U, r²SCAN can turn an insulating sulfide or selenide with moments into a metal, as r²SCAN did GaV₄S₈ in our tests, though most such metals had no gap in HSE06 either."], "caution": "Some of these results are doubtful; see the notes after them.", "values": {"magnetic_order": "ferromagnetic", "kind_of_order_is_decided_in_this_method": true, "net_moment_μB_per_formula_unit": 15.98, "magnetisation_T": 0.62, "site_moments_μB": {"Cu": -0.17, "Mn": 3.98, "Ga": 0.05, "Se1": -0.05, "Se2": -0.12}, "spin_polarisation_at_fermi_level_percent": 96, "list_of_orders": [{"order": "parallel spins", "energy_meV_per_magnetic_atom": 0}, {"order": "spins opposed in 2/3 of the Mn–Mn pairs at 3.62 Å, 2/3 at 3.88 Å and 2/3 at 6.50 Å", "energy_meV_per_magnetic_atom": 72}, {"order": "spins opposed in half of the Mn–Mn pairs at 3.62 Å, none at 3.88 Å and half at 6.50 Å", "energy_meV_per_magnetic_atom": 73}, {"order": "spins opposed in 2/3 of the Mn–Mn pairs at 3.62 Å, none at 3.88 Å and 2/3 at 6.50 Å", "energy_meV_per_magnetic_atom": 84}]}, "structure": {"cell": {"a": 10.613}, "sites": [["Cu", "4a", 0, 0, 0], ["Mn", "16e", 0.6293, 0.6293, 0.6293], ["Ga", "4c", 0.25, 0.25, 0.25], ["Se", "16e", 0.3826, 0.3826, 0.3826], ["Se", "16e", 0.8701, 0.8701, 0.8701]], "relaxed_in": "r²SCAN", "starting_structure": "a calculated one, made by putting other elements into a structure from the Materials Project or the Crystallography Open Database and relaxing it with the learned potential PET-OMat"}, "ground_state": {"method": "r²SCAN", "program": "dft", "energy_above_hull_meV_per_atom": 20}, "notes_on_the_results": {"notes": ["By their coarse meshes of k-points, the list's energies can be several meV off.", "This is the lowest state found from six collinear starts. The list's distances and energies, per Mn, are from rougher runs with fewer k-points, on the structure relaxed from parallel spins. With the two compared states relaxed and with the full k-points, the best other state lies 62 meV per Mn higher. The list leaves out further states, from +123 up.", "The Mn ions lie on a symmetry axis and, by a rough count from the net moment, may have their d level partly filled, and no run started from a Jahn–Teller distortion that alternates from ion to ion. So r²SCAN could have missed a gap that needs such a distortion, or an order of the orbitals or charges."]}}